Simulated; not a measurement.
{"formula": "Pb2FePaO8", "space_group": "Cmmm", "property": "Bader charges", "method": {"name": "r²SCAN, with Bader's analysis of the density", "program": "our DFT code", "known_error": "In our tests on over 100 crystals, our DFT code's and VASP's mean charges of an element differed by 0.01 e in the median, and by about 0.3 e at most, in perchlorates, where our DFT code's match a calculation with all the electrons."}, "notes": ["Sites are numbered by element in the order of the structure's list, and are given only where an element's atoms differ by 0.05 e or more.", "A Bader charge is not an oxidation state: in a salt it's usually smaller, and in an alloy it also counts how the atoms share the space.", "Our own script averages the atoms' charges, and gives any maximum of the density on a bond between two like atoms of a non-metal or metalloid to those atoms.", "The values leave out spin–orbit coupling.", "The remaining notes are on the crystal's structure and ground state.", "Few compounds of Pa have been made, so a missing competing phase is likelier than usual.", "r²SCAN can choose the wrong magnetic order, or give one to a crystal that really has none."], "caution": "The crystal's structure or ground state is in some doubt; see the notes after the results.", "values": {"mean_charges_e": {"Pb": 2.17, "Fe": 1.92, "Pa": 3.0, "O": -1.16}, "charges_of_unlike_sites_e": {"O1": -1.09, "O2": -1.18, "O3": -1.18}, "mean_basin_volumes_Å3": {"Pb": 13.9, "Fe": 8.0, "Pa": 15.8, "O": 13.9}}, "structure": {"cell": {"a": 6.982, "b": 7.042, "c": 6.624}, "sites": [["Pb", "4k", 0, 0, 0.237], ["Fe", "2b", 0.5, 0, 0], ["Pa", "2c", 0.5, 0, 0.5], ["O", "4i", 0, 0.2109, 0], ["O", "4j", 0, 0.1898, 0.5], ["O", "8o", 0.3134, 0, 0.2385]], "relaxed_in": "r²SCAN", "starting_structure": "a calculated one from the Alexandria database"}, "ground_state": {"method": "r²SCAN", "program": "our DFT code", "energy_above_hull_meV_per_atom": 81, "magnetic_order": "antiferromagnetic"}, "notes_on_the_results": {"notes": ["The remaining notes are on the crystal's structure and ground state.", "Without a U, the gap in r²SCAN of a compound with moments on an open d shell can be several times too narrow."]}, "run_times": {"this_property": ["Our DFT code, r²SCAN single point with Bader charges (24 atoms, 120 k-points, spin-polarised): 51 s on 16 vCPUs (Intel Xeon)."]}}